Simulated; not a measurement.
{"material": "amorphous SiO₂/largely crystalline HfO₂ with an oxide layer of 75% Ta and 25% Ba", "family": "dipole layers between amorphous silica and largely crystalline hafnia", "design": {"dopant": "Ta", "codopant": "Ba", "share": 25}, "added_cations_1e14_per_cm2": {"Ba": 1.81, "Ta": 5.44}, "method": "Learned potentials made this structure. NEP89 quenched the two films, and PET-MAD relaxed them, and then, with every mass set to 25 u, melted the middle of the stack at 5000 K, held it at 3200 K for 4.5 ps, cooled it to 1400 K in 9 ps and then to 100 K, and relaxed it. r²SCAN at 500 eV (PAW, Γ point, dipole correction) then relaxed it for up to 12 steps, towards 0.12 eV/Å. Atoms tagged 0 stayed where the potentials put them, and those tagged 2 moved as one body. The undoped stacks' and crystalline oxides' values were calculated beforehand in the DFT code, with the same PAW files. A threshold shift is the vacuum step of a blank, which is the same stack with a layer of HfO₂, less this stack's.", "check_against_measurements": "This method missed its check: for six elements, differences between mean shifts were 0.32 V off, where 0.25 was allowed and predicting no change gives 0.44. That supports a large change's direction, and not its size. The other quantities are unchecked. No measured shift was compared for Ba.", "limits": "There is no silicon channel, gate metal or fixed charge, and the layer was put at the interface by hand. The potentials have no explicit long-range electrostatics. PET-MAD's energies favour large dipoles more than r²SCAN's do, so it probably exaggerates differences between layers. The slab's free faces can set its gap. The melt's height is fixed by an assumed volume for each oxide, which the added thickness mostly repeats.", "note": "This is one small glass. Its step scatters from glass to glass by 0.6 to 1.2 V, depending on the layer, so only the mean of many is a prediction. A state's shares are as the DFT code divides it among the atoms, and another division would give other shares.", "zero_of_the_shifts": "The blank only adds HfO₂ to HfO₂, which should shift nothing, yet its vacuum step lies 0.26 ± 0.05 V from that of the stack with no layer, for an unknown cause. So the zero of these shifts is unsure by about that much, and those from the blank were mostly more negative than the measured ones.", "threshold_shift_of_all_cells_V": {"mean": -0.51, "standard_error": 0.082, "cells": 127, "mean_from_the_stack_with_no_layer": -0.246}, "r2SCAN": {"vacuum_step_hafnia_less_silica_eV": -2.021, "slab_gap_eV": 3.431, "highest_filled_state_shares": {"Si": 0.02, "O": 0.95, "Hf": 0.0, "Ba": 0.03, "Ta": 0.0}, "lowest_empty_state_shares": {"Si": 0.0, "O": 0.32, "Hf": 0.07, "Ba": 0.0, "Ta": 0.61}, "threshold_shift_V": 0.18, "largest_force_left_eV_per_angstrom": 0.323, "dopants": {"Ba": {"effective_coordination_number": 5.73, "oxygen_bond_angstrom": 2.804, "share_of_its_oxygens_on_Si": 0.27, "share_of_its_oxygens_on_Hf": 0.73}, "Ta": {"effective_coordination_number": 5.14, "oxygen_bond_angstrom": 1.952, "share_of_its_oxygens_on_Si": 0.15, "share_of_its_oxygens_on_Hf": 0.67}}, "Si_O_Si_bridges": 43, "oxygens_on_one_Si": 10, "O_O_bonds": 0}, "structure_from_the_learned_potentials": {"cell_angstrom": [10.5, 10.5, 30.0], "elements": "Si O O O O Si Si O O O Si O Si O O Si Si O Si Si O O O O O O O Si O O Si O O O O O O O Si O Si Si O O Si O Si O O O O Si O O O O Si O O O Si O O Si O O Si O O Si Si Si O O O O Hf O O Hf Hf O O O O O Hf O O O O O Hf O O O Hf O O O O O O Hf O O Hf Hf Hf O O O O O Hf O O Hf Hf Hf O O Hf O O Hf O O O O Hf Hf O O Hf O Hf O Hf Hf O Hf Hf O Ba O O Ta O O O O Ta O O O Ta O Ta O O Ta Ba O O Ta O O O", "tags": "1111101001001000110101010100110100111100100110101001001000011110010110111121112112111211121211222122111121221212211111122222212121221122221222221111111111111111111111111", "positions_angstrom": [[6.776, 4.379, 11.916], [7.172, 9.574, 12.018], [4.758, 0.195, 11.735], [10.021, 9.841, 11.838], [7.829, 5.16, 12.89], [1.683, 9.349, 6.001], [9.142, 6.976, 9.651], [3.358, 4.165, 8.597], [4.925, 0.256, 5.759], [8.582, 8.404, 10.224], [9.61, 0.079, 6.186], [5.833, 0.377, 8.226], [3.395, 1.054, 11.407], [0.012, 7.313, 8.878], [5.95, 8.423, 5.43], [5.747, 9.278, 8.496], [8.492, 2.42, 10.092], [5.994, 4.249, 15.311], [7.364, 8.308, 6.274], [2.864, 2.054, 14.053], [2.105, 6.207, 7.845], [0.723, 4.798, 12.385], [8.967, 1.576, 6.008], [6.017, 3.227, 12.77], [4.511, 8.769, 7.55], [5.61, 8.925, 10.004], [7.072, 8.589, 7.857], [4.584, 9.181, 5.956], [9.907, 3.19, 10.498], [2.188, 0.043, 11.788], [1.116, 0.447, 8.306], [3.119, 2.257, 12.47], [8.209, 4.13, 6.698], [3.106, 8.949, 5.278], [7.843, 6.693, 15.159], [3.365, 6.093, 12.793], [8.398, 0.858, 10.602], [5.685, 5.479, 11.44], [8.014, 2.541, 6.93], [8.266, 6.064, 8.598], [8.549, 9.801, 11.142], [0.682, 6.831, 7.473], [0.907, 7.991, 6.395], [1.38, 8.044, 11.665], [5.62, 9.323, 11.565], [1.533, 2.036, 8.292], [5.816, 2.995, 14.333], [8.243, 2.182, 8.502], [1.354, 4.928, 9.931], [2.145, 10.183, 7.313], [6.48, 2.259, 6.522], [1.028, 9.571, 11.23], [10.131, 0.107, 7.743], [10.202, 5.732, 6.817], [4.162, 2.773, 14.714], [7.892, 6.78, 6.104], [8.597, 5.654, 7.048], [3.987, 2.076, 7.332], [8.492, 9.428, 5.866], [9.515, 5.876, 10.785], [0.092, 4.638, 10.896], [3.632, 6.382, 10.138], [7.403, 3.489, 10.703], [5.31, 1.259, 6.963], [0.48, 10.253, 5.307], [3.461, 1.762, 9.936], [3.064, 2.584, 8.53], [1.069, 10.087, 9.68], [4.947, 7.95, 12.126], [2.675, 5.5, 9.164], [4.396, 6.479, 11.607], [8.729, 5.85, 14.058], [5.046, 8.928, 15.046], [4.848, 2.374, 18.843], [1.982, 9.225, 22.908], [5.495, 4.954, 19.33], [7.201, 9.205, 19.36], [3.5, 7.951, 20.566], [8.98, 9.225, 22.906], [1.346, 6.578, 13.036], [1.879, 6.64, 20.578], [3.732, 8.899, 24.721], [1.414, 7.693, 18.728], [1.872, 5.172, 19.174], [0.182, 0.146, 21.02], [1.977, 1.252, 22.706], [7.436, 4.161, 19.031], [0.254, 5.291, 21.065], [3.68, 2.632, 20.961], [5.481, 3.973, 22.906], [3.678, 5.448, 21.019], [8.982, 3.977, 22.91], [5.53, 6.536, 20.569], [9.011, 7.924, 18.919], [3.73, 1.206, 24.661], [0.23, 6.458, 24.671], [3.732, 10.338, 23.19], [7.003, 2.98, 17.529], [7.231, 6.457, 24.666], [1.982, 3.977, 22.905], [5.483, 10.405, 19.144], [7.218, 0.113, 21.026], [3.803, 0.069, 20.998], [5.426, 1.487, 20.566], [0.234, 3.647, 24.72], [3.846, 4.15, 17.264], [5.48, 7.752, 24.296], [0.23, 10.34, 23.191], [5.123, 2.677, 16.84], [7.23, 3.647, 24.722], [0.232, 2.662, 20.902], [0.23, 8.9, 24.72], [8.978, 1.253, 22.71], [7.166, 2.635, 20.476], [3.635, 3.994, 19.302], [9.255, 2.725, 18.929], [10.199, 6.979, 16.57], [8.918, 1.479, 20.573], [9.007, 6.646, 20.609], [8.98, 7.753, 24.297], [8.982, 6.504, 22.712], [3.732, 6.457, 24.668], [5.48, 2.501, 24.296], [5.478, 1.252, 22.71], [0.23, 1.207, 24.663], [2.03, 1.401, 20.617], [7.229, 8.898, 24.721], [2.062, 10.254, 19.302], [5.478, 6.5, 22.713], [7.272, 7.836, 20.808], [8.981, 2.502, 24.296], [1.98, 7.754, 24.3], [1.881, 2.682, 19.055], [9.262, 5.188, 19.158], [0.231, 5.092, 23.197], [5.482, 9.223, 22.904], [3.732, 5.09, 23.195], [7.232, 1.206, 24.667], [0.146, 9.325, 19.432], [7.231, 5.089, 23.195], [1.98, 6.504, 22.716], [1.981, 2.502, 24.292], [7.232, 10.34, 23.193], [3.731, 3.648, 24.72], [4.611, 6.267, 15.498], [2.819, 0.5, 14.445], [8.905, 0.015, 19.111], [0.307, 3.902, 19.403], [9.449, 4.549, 14.85], [2.165, 8.43, 15.253], [7.456, 8.923, 17.196], [7.294, 5.994, 17.784], [8.285, 7.262, 16.966], [1.731, 5.746, 15.052], [5.431, 7.965, 19.071], [0.193, 7.892, 20.9], [0.694, 4.282, 15.486], [0.438, 3.963, 17.246], [3.694, 9.841, 15.716], [6.488, 1.755, 15.086], [4.37, 0.78, 16.695], [1.21, 8.09, 16.851], [8.473, 1.154, 16.591], [7.321, 5.362, 21.008], [9.923, 6.818, 13.601], [3.872, 9.308, 19.304], [1.519, 2.781, 14.667], [0.298, 9.61, 17.236], [3.296, 8.836, 17.453]]}, "structure_after_r2SCAN": {"cell_angstrom": [10.5, 10.5, 30.0], "elements": "Si O O O O Si Si O O O Si O Si O O Si Si O Si Si O O O O O O O Si O O Si O O O O O O O Si O Si Si O O Si O Si O O O O Si O O O O Si O O O Si O O Si O O Si O O Si Si Si O O O O Hf O O Hf Hf O O O O O Hf O O O O O Hf O O O Hf O O O O O O Hf O O Hf Hf Hf O O O O O Hf O O Hf Hf Hf O O Hf O O Hf O O O O Hf Hf O O Hf O Hf O Hf Hf O Hf Hf O Ba O O Ta O O O O Ta O O O Ta O Ta O O Ta Ba O O Ta O O O", "tags": "1111101001001000110101010100110100111100100110101001001000011110010110111121112112111211121211222122111121221212211111122222212121221122221222221111111111111111111111111", "positions_angstrom": [[6.652, 4.192, 11.911], [7.186, 9.543, 12.035], [4.786, 0.173, 11.764], [10.024, 9.86, 11.858], [7.8, 4.952, 12.772], [1.683, 9.349, 6.001], [9.144, 6.974, 9.652], [3.358, 4.165, 8.597], [4.925, 0.256, 5.759], [8.599, 8.415, 10.22], [9.61, 0.079, 6.186], [5.833, 0.377, 8.226], [3.388, 0.947, 11.36], [0.012, 7.313, 8.878], [5.95, 8.423, 5.43], [5.747, 9.278, 8.496], [8.466, 2.412, 10.088], [5.782, 3.754, 15.378], [7.364, 8.308, 6.274], [2.606, 1.814, 13.991], [2.105, 6.207, 7.845], [0.725, 4.83, 12.396], [8.967, 1.576, 6.008], [5.962, 2.995, 12.769], [4.511, 8.769, 7.55], [5.624, 8.943, 10.005], [7.072, 8.589, 7.857], [4.584, 9.181, 5.956], [9.842, 3.225, 10.537], [2.315, -0.22, 11.684], [1.116, 0.447, 8.306], [2.88, 2.077, 12.416], [8.209, 4.13, 6.698], [3.106, 8.949, 5.278], [7.681, 6.212, 15.098], [3.26, 6.142, 12.852], [8.397, 0.851, 10.611], [5.521, 5.298, 11.566], [8.014, 2.541, 6.93], [8.266, 6.064, 8.598], [8.55, 9.8, 11.141], [0.682, 6.831, 7.473], [0.907, 7.991, 6.395], [1.219, 7.958, 11.656], [5.631, 9.282, 11.575], [1.533, 2.036, 8.292], [5.682, 2.593, 14.284], [8.243, 2.182, 8.502], [1.334, 4.913, 9.908], [2.145, 10.183, 7.313], [6.48, 2.259, 6.522], [0.997, 9.509, 11.197], [10.131, 0.107, 7.743], [10.202, 5.732, 6.817], [4.037, 2.258, 14.616], [7.892, 6.78, 6.104], [8.597, 5.654, 7.048], [3.987, 2.076, 7.332], [8.492, 9.428, 5.866], [9.512, 5.9, 10.804], [0.091, 4.66, 10.915], [3.606, 6.363, 10.178], [7.276, 3.389, 10.647], [5.31, 1.259, 6.963], [0.48, 10.253, 5.307], [3.47, 1.714, 9.92], [3.064, 2.584, 8.53], [1.008, 10.093, 9.68], [4.994, 7.873, 12.074], [2.675, 5.5, 9.164], [4.334, 6.424, 11.667], [8.682, 5.531, 13.987], [4.523, 8.538, 14.729], [4.526, 1.629, 18.711], [1.616, 8.426, 22.75], [5.154, 4.211, 19.18], [6.814, 8.452, 19.167], [3.18, 7.176, 20.453], [8.615, 8.426, 22.748], [1.286, 6.647, 13.113], [1.539, 5.868, 20.423], [3.367, 8.1, 24.563], [1.253, 6.981, 18.562], [1.509, 4.41, 19.035], [-0.172, -0.664, 20.838], [1.612, 0.453, 22.548], [7.088, 3.381, 18.934], [-0.1, 4.498, 20.918], [3.32, 1.826, 20.83], [5.115, 3.174, 22.749], [3.321, 4.658, 20.864], [8.616, 3.178, 22.752], [5.147, 5.78, 20.398], [8.702, 7.156, 18.83], [3.365, 0.407, 24.503], [-0.136, 5.659, 24.513], [3.367, 9.539, 23.032], [6.694, 2.204, 17.444], [6.866, 5.658, 24.508], [1.617, 3.178, 22.747], [5.063, 9.601, 18.975], [6.845, -0.681, 20.854], [3.419, -0.743, 20.82], [5.059, 0.697, 20.403], [-0.132, 2.848, 24.562], [3.502, 3.451, 17.178], [5.115, 6.954, 24.139], [-0.135, 9.541, 23.033], [4.823, 2.026, 16.705], [6.864, 2.848, 24.564], [-0.116, 1.866, 20.78], [-0.135, 8.102, 24.562], [8.613, 0.454, 22.552], [6.807, 1.839, 20.348], [3.276, 3.219, 19.175], [8.898, 1.949, 18.823], [10.002, 5.952, 16.636], [8.563, 0.673, 20.415], [8.643, 5.866, 20.479], [8.615, 6.954, 24.139], [8.617, 5.705, 22.554], [3.367, 5.658, 24.511], [5.115, 1.702, 24.138], [5.113, 0.453, 22.552], [-0.135, 0.408, 24.505], [1.661, 0.617, 20.46], [6.864, 8.099, 24.563], [1.699, 9.523, 19.079], [5.113, 5.701, 22.555], [6.871, 7.047, 20.584], [8.616, 1.703, 24.138], [1.615, 6.955, 24.142], [1.532, 1.918, 18.922], [8.894, 4.426, 19.036], [-0.134, 4.293, 23.039], [5.116, 8.424, 22.746], [3.366, 4.292, 23.037], [6.866, 0.407, 24.509], [-0.186, 8.523, 19.222], [6.866, 4.29, 23.037], [1.614, 5.705, 22.558], [1.616, 1.703, 24.134], [6.867, 9.541, 23.035], [3.365, 2.849, 24.562], [4.652, 5.881, 15.837], [2.316, 0.273, 14.388], [8.547, -0.768, 18.941], [-0.05, 3.129, 19.287], [9.367, 4.181, 14.688], [1.64, 8.033, 14.916], [7.129, 8.133, 17.097], [6.961, 5.28, 17.626], [8.1, 6.512, 16.957], [1.688, 5.555, 15.507], [4.995, 7.157, 18.816], [-0.127, 7.098, 20.714], [0.477, 4.061, 15.632], [0.026, 3.198, 17.175], [3.186, 9.385, 15.474], [6.311, 1.272, 14.934], [3.986, 0.177, 16.542], [1.033, 7.235, 16.62], [8.245, 0.458, 16.358], [6.958, 4.585, 20.874], [9.84, 6.62, 13.753], [3.458, 8.508, 19.127], [1.433, 2.76, 14.63], [-0.178, 8.589, 17.031], [2.92, 8.149, 17.134]]}, "run_times": ["melt and quench of 2 cells with the learned potential PET-MAD, 64 runs (169 atoms): 2,035 to 5,130 s each on 4 vCPUs (AMD EPYC, Intel Xeon).", "r²SCAN relaxation, 128 runs (169 atoms): 124 to 1,449 s each on 16 vCPUs (AMD EPYC, Intel Xeon).", "HSE06 single point, 4 runs (169 atoms): 440 to 736 s each on 16 vCPUs (AMD EPYC, Intel Xeon)."]}